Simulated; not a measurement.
{"formula": "MgF2", "space_group": "P4_2/mnm", "property": "the optical frequencies, with the atoms that move in each", "method": {"name": "lattice dynamics at Γ, starting from the crystal as relaxed in optB86b-vdW", "program": "VASP 6.6.1", "run_in": "optB86b-vdW", "as_run": ["VASP calculated the vibrations at Γ from displacements in optB86b-vdW, for the relaxed crystal."], "in_general": "The harmonic frequencies at the zone centre of the primitive cell are calculated in the ground state's own method and magnetic order, for a metal or an insulator. They leave out the longitudinal shift, anharmonicity and the rest of the zone, so they can't show that a crystal is stable. Against 15 or more crystals' measurements, r²SCAN's and HSE06's highest frequency was typically 2 or 3% off, more if soft. Our DFT code gives the force constants, or VASP the forces on displaced atoms, from which our own scripts take them. The scripts impose the crystal's symmetry and the acoustic sum rule, and find the modes."}, "notes": ["VASP calculated the vibrations at Γ from displacements in optB86b-vdW, for the relaxed crystal."], "structure": {"cell": {"a": 4.657, "c": 3.074}, "sites": [["Mg", "2a", 0, 0, 0], ["F", "4f", 0.303, 0.303, 0]], "relaxed_in": "optB86b-vdW", "starting_structure": "a measured one from the Crystallography Open Database"}, "values": {"lowest_optical_vibration_at_Γ_in_cm⁻¹": 81, "highest_vibration_at_Γ_without_the_longitudinal_shift_in_cm⁻¹": 503}, "notes_on_the_results": {"notes": ["Optical vibrations at Γ in cm⁻¹, each with the element that has the largest share of its kinetic energy: 81 (100% F), 201 (56% Mg), 237 (×2, 71% F), 287 (×2, 100% F), 291 (100% F), 391 (61% Mg), 399 (100% F), 404 (×2, 97% Mg), 416 (56% F), 445 (×2, 65% F), 503 (100% F). In a polar crystal these are the transverse frequencies.", "Each element's frequency in cm⁻¹, if one of its atoms moved in every primitive cell, all in step, with the other atoms held, as a root mean square over sites and directions: Mg 336 and F 315. That leaves out the forces between an atom and its own copies, the nearest 3.1 Å away, so an atom that moved alone could be far faster. The root mean square of all the frequencies at Γ, with the three acoustic ones as zero, is 322 cm⁻¹."]}, "run_times": {"this_calculation": ["VASP, optB86b-vdW forces in one displaced cell for Γ phonons, 8 runs (6 atoms, 128 k-points): 27 to 53 s each on 16 vCPUs, summing to 5.2 min."]}}